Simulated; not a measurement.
{"formula": "Rb2TbYO4", "space_group": "P-3m1", "property": "point defect", "of": {"defect": "Ba on Rb's site"}, "method": {"name": "HSE06 supercell at one k-point, with the atoms held where r²SCAN left them after a search in PBEsol, and corrected for its size", "program": "VASP 6.6.1, with our DFT code for the band gap and the permittivities, and pydefect 0.10.1 for the correction"}, "notes": ["Charges from +1 to −1 were calculated, in a supercell of 72 atoms whose images lie 10.5 Å apart. There, at one mean-value k-point, away from Γ, VASP relaxed eleven defect structures with PBEsol, and then, with r²SCAN, the best at each charge that the defect held. A relaxation stops, often at its first step in the second functional, once it is predicted to gain under 4 meV more in the first or 8 meV in the second, and that gain is counted. One that runs out of steps may have up to 50 meV left. The size correction (after Kumagai and Oba) uses a static permittivity of 9.9 to 15.9 by axis.", "Each charge's spin was chosen at a k-point that splits degenerate levels, and in PBEsol unless another came close there, so a higher one may be the true one. Only the nearest neighbours are listed, so longer bonds may be left out.", "The remaining notes are on the crystal's structure and ground state.", "Tb is calculated as trivalent, with its 4f electrons held in the core, so their moment and levels are left out. Its PAW file is pslibrary's, regenerated with an added f projector that was set by agreement with VASP.", "Tb's filled 4f level can really lie above the anions' bands, and narrow the gap greatly.", "The gap in r²SCAN is usually too narrow, unless a real 4f level lies inside it."], "caution": "Some of these results are doubtful; see the notes after them.", "structure": {"cell": {"a": 3.489, "c": 13.017}, "sites": [["Rb", "2d", "1/3", "2/3", 0.2505], ["Tb", "1a", 0, 0, 0], ["Y", "1b", 0, 0, 0.5], ["O", "2d", "1/3", "2/3", 0.5877], ["O", "2d", "1/3", "2/3", 0.9112]], "relaxed_in": "r²SCAN", "starting_structure": "a calculated one from the Open Quantum Materials Database"}, "values": {"host_band_gap_eV": 5.31, "stable_charges": null, "transition_levels": [{"charges": "+1/0", "above_valence_band_eV": null, "below_conduction_band_eV": null}, {"charges": "0/-1", "above_valence_band_eV": null, "below_conduction_band_eV": null}]}, "ground_state": {"method": "r²SCAN", "program": "our DFT code", "energy_above_hull_meV_per_atom": 0, "magnetic_order_without_4f_moments": "none"}, "notes_on_the_results": {"notes": ["VASP then ran HSE06 on four of the defect's structures and on the perfect cell, with the atoms held. Those are the states that were stable in r²SCAN or might become so, and the hybrid hasn't tested any other charge. The valence-band top is the perfect cell's highest level, moved by r²SCAN's step from its k-point to the true top, and the gap of 5.3 eV is HSE06's by our DFT code. The 4f electrons of Tb are held in the core, so any band edge, level or trapping that they would bring is left out.", "As the Fermi level rises through the gap, the defect's charge seems to go from +1 to 0, then −1. (+1/0) isn't settled: at a charge of 0, the study in r²SCAN, with self-interaction taken out, traps its electron, and the hybrid binds it less than that study does, and by under 0.6 eV if at all, on a structure from that study. Whatever that state's energy, the charges +1 and −1 cross 5.10 eV above the valence-band top and 0.20 eV below the conduction-band bottom, so the donor level is at least that deep. (0/−1) isn't settled: at a charge of 0, the study in r²SCAN, with self-interaction taken out, traps its electron, and the hybrid binds it less than that study does, and by under 0.6 eV if at all, on a structure from that study. The charge of −1 may not be stable at all, since the state at a charge of 0 may lie lower.", "Counting from the valence-band top, the study from r²SCAN's energies, in the same gap, has (+1/0) at 4.63 eV. That study's energy at a charge of 0 isn't plain r²SCAN's, whose self-interaction tends to spread a carrier. The trapped electron's energy is taken from its orbital, as calculated in the same structure without that carrier. Not all of that study's levels are settled.", "At a charge of +1, it has 6 O at 2.79 Å and 6 Rb at 3.54 Å, where Rb had 6 O at 2.91 Å and 6 Rb at 3.49 Å. At a charge of −1, with two unpaired electrons, it has 6 O at 2.85 to 3.00 Å and 6 Rb at 3.50 to 3.58 Å, where Rb had 6 O at 2.91 Å and 6 Rb at 3.49 Å.", "With self-interaction taken out, the study in r²SCAN traps an electron 0.68 eV from the conduction-band bottom, at a charge of 0. Methods can differ by half an eV or more on such a carrier, even on one structure.", "These further numbers aren't settled. A state at a charge of 0 isn't counted, since a carrier is bound less than in r²SCAN with its self-interaction taken out. If it is counted, then by HSE06's own states, at +1, 0 and −1, (+1/0) lies 0.37 eV below the conduction-band bottom, and (0/−1) lies 0.04 eV below the conduction-band bottom.", "No starting structure put a second electron into the first one's distortion, so a state with two may lie lower than any here, which would deepen its level or add one.", "HSE06 often makes so wide a gap too narrow, by a few tenths of an eV or, in the widest, by over 2 eV, so levels may lie further from one edge or both than is given, and one just inside the true gap may be missed."], "on_the_method": {"known_error": "Twenty donors' levels were 0.13 eV from measured ones on average, but the eight deeper than 0.1 eV were 0.3 off and the worst 1.2."}}, "run_times": {"this_property": ["Our DFT code, r²SCAN single point (8 atoms, 98 k-points): 7 s on 4 vCPUs (Intel Xeon).", "Our DFT code, HSE06 single point with band energies (8 atoms, 54 k-points, bands at 2 k-points): 17 s on 16 vCPUs (AMD EPYC).", "Our DFT code, r²SCAN single point with band energies (8 atoms, 225 k-points, bands at 4 k-points): 11 s on 4 vCPUs (Intel Xeon).", "Our DFT code, r²SCAN DFPT Γ-point phonons, permittivity and Born charges with their ground state (8 atoms, 98 k-points, 128-point k-mesh for the field's response in a reduced basis, 576-point k-mesh for the sum of the electric susceptibility): 57 s on 16 vCPUs (AMD EPYC).", "pydefect, finite-size charge corrections, 19 runs: 1 to 6 s each on 4 vCPUs (AMD EPYC), summing to 50 s.", "Its runs, timed or not, include those on the perfect crystal, and the semilocal search for the defect's structures."]}}